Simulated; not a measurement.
{"formula": "VRuAu", "space_group": "P4/nmm", "property": "Mössbauer parameters", "of": {"nucleus": "99Ru"}, "method": {"name": "r²SCAN", "program": "dft", "known_error": "In our tests its isomer shifts missed 11 measured ones by 0.06 mm/s on average, of a range of 1.9."}, "notes": ["The parameters are for atoms at rest. Velocities are for the γ ray of 89.4 keV. The coupling is eQVzz, for the excited level's tabulated quadrupole moment Q of +231 mb (Stone, IAEA, INDC(NDS)-0833, 2021).", "The isomer shift is against Ru metal, from the density at the nucleus by a straight line that is fitted to the measured shifts of 11 sites. Four of those are complex ions, which we calculated in salts of our own choice. We haven't compared this nucleus's calculated couplings with measured ones.", "Spin–orbit coupling is left out, which can move the gradients at and beside Au. In our tests it moved some heavy elements' by next to nothing, and Bi's in Bi₂Se₃ by over half."], "structure": {"origin_choice": 2, "cell": {"a": 2.955, "c": 10.193}, "sites": [["V", "2c", 0.25, 0.25, 0.0757], ["Ru", "2c", 0.25, 0.25, 0.7954], ["Au", "2c", 0.25, 0.25, 0.4018]], "relaxed_in": "r²SCAN", "starting_structure": "a calculated one from the Alexandria database"}, "values": {"sites": {"Ru": {"isomer_shift_mm_per_s": -0.14, "quadrupole_coupling_mm_per_s": 0.21, "Vzz_1e21_V_per_m2": 2.71, "asymmetry": 0, "Vzz_axis": "along c"}}}, "ground_state": {"method": "r²SCAN", "program": "dft", "energy_above_hull_meV_per_atom": 76, "magnetic_order": "none"}, "notes_on_the_results": {"notes": ["By Löwdin's projections, Ru's d orbitals hold 7.38 electrons, and dxy + dx²−y² − (dxz + dyz)/2 − dz² is +0.08, with z along the axis of Vzz. These counts move charge from anions to cations, so they compare only between sites with like neighbours, and to about 0.03 electron. A positive imbalance makes Vzz more positive, but uneven p orbitals, which aren't counted, often outweigh it."]}, "run_times": {"this_property": ["r²SCAN single point with electric field gradients (6 atoms, 4,410 k-points): 14 s on 16 vCPUs (AMD EPYC).", "r²SCAN single point with electric field gradients (6 atoms, 2,048 k-points): 23 s on 4 vCPUs (AMD EPYC).", "r²SCAN single point (6 atoms, 972 k-points): 20 s on 4 vCPUs (AMD EPYC).", "Together these used 6.6 vCPU-minutes."]}}